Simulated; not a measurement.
{"formula": "EuCuAs", "space_group": "P6_3/mmc", "property": "optical response and colour of a metal", "method": {"name": "r²SCAN", "program": "dft", "known_error": "In our tests on 21 metals, its reflectance near 633 nm missed the measured one by 4 percentage points in the median, but by 19 to 28 in copper, TiN and AuAl₂, and in an earlier test by 38 in VN."}, "notes": ["The spectrum is that of independent particles, without local fields or spin–orbit coupling. The free electrons' damping isn't calculated, but taken as 0.1 eV. The transitions between bands are smeared by 0.1 eV, and their lifetimes, which would smooth peaks and dips, are left out.", "A reflectance is a flat surface's at normal incidence, and the colour is that of its mirror reflection in daylight. They and ε are means over polarisations. The film is free-standing and has that mean ε, and the sunlight is AM1.5G. The sphere is far smaller than the wavelength, and a value for a range is a mean over photon energy.", "r²SCAN puts the filled d bands of Cu too high, so any transitions from them begin too low, in a true metal by some tenths of an eV. These are the figures of the magnetic order that is given, and can change much with that order. The plasma energy and colour can be far off if the moments are false. r²SCAN misplaces the f levels of Eu, so the transitions from or to them are unreliable.", "The lowest plasmon is taken as the first energy at which ε₁ rises through zero with an ε₂ under 2, or under 5 if that zero is sharp. The strongest peak of energy loss can lie far higher. Over 8 eV ε₁ often grazes zero, so the plasmon can be many eV wide, and another zero could have counted. Its energy hasn't been tested against measurement.", "The remaining notes are on the crystal's structure and ground state.", "r²SCAN puts Eu's filled 4f levels too high, which narrows the gap of a compound of divalent Eu or closes it, and its volume can be 5% too small.", "r²SCAN can choose the wrong magnetic order in a metal."], "values": {"unscreened_plasma_energy_of_free_electrons_eV": 1.59, "least_unscreened_plasma_energy_over_polarisations_eV": 0.99, "polarisation_of_plasmon_and_onset": "across c", "lowest_plasmon_eV": 13.72, "interband_onset_eV": null, "reflectance_percent": {"450 nm": 46, "550 nm": 44, "633 nm": 41, "650 nm": 41}, "permittivity_at_633_nm": {"ε1": 17, "ε2": 10}, "interband_ε2": {"0.5 eV": 22, "0.75 eV": 11, "1 eV": 6.7, "1.25 eV": 3.1, "1.5 eV": 2.6, "2 eV": 11, "3 eV": 11, "5 eV": 7.2}, "colour_CIELAB": {"L*": 72, "a*": -4, "b*": -2, "C*": 4}, "sunlight_absorbed_by_an_opaque_piece_percent": 63, "daylight_through_a_10_nm_film_percent": 28, "width_of_hyperbolic_range_eV": 0.0, "absorption_of_a_small_sphere_in_water_um2_per_um3": {"400 to 700 nm": 11, "700 to 1350 nm": 3.4}, "mean_interband_ε2_from_800_to_2500_nm": 7.9}, "structure": {"cell": {"a": 4.184, "c": 8.326}, "sites": [["Eu", "2a", 0, 0, 0], ["Cu", "2c", "1/3", "2/3", 0.25], ["As", "2d", "1/3", "2/3", 0.75]], "relaxed_in": "r²SCAN", "starting_structure": "a calculated one from the Materials Project"}, "ground_state": {"method": "r²SCAN", "program": "dft", "energy_above_hull_meV_per_atom": 0, "magnetic_order": "ferromagnetic"}, "notes_on_the_results": {"notes": ["The free electrons' plasma energy is 1.59 eV (1.8 across c and 1.0 along c). The plasmon is given for light polarised across c, where the crystal conducts best. That polarisation's ε₁ first rises through zero at 0.73 eV, but with an ε₂ of 10 that is too damped to count as a plasmon. The lowest zero that is sharp, or has little loss, is the plasmon at 13.72 eV.", "Up to 8 eV, the mean ε₂ of the transitions between bands has local peaks of 18 at 2.5 eV and 8.0 at 6.3 eV. For light polarised across c, the ε₂ of the transitions between bands is already over 1 at 0.3 eV, the lowest energy that is looked at, so no onset is given. A clear window, in which it stays under 1 just above the plasmon, is looked for only where the plasmon lies under 5 eV.", "At 633 nm, depending on the polarisation, it reflects 43% across c and 36% along c, a contrast of 7 points.", "Between 0.5 and 5 eV, a small sphere of it in water absorbs with its most prominent peak at 0.99 eV, where its cross-section for each volume is 6.5 μm² per μm³ and ε is 2.0 + 6.0i for the polarisation that absorbs most. By 5 eV that cross-section has risen further, to 57. The sphere's plasmon needs ε₁ near −3.5 and a small ε₂.", "From 0.3 eV, the lowest energy that is looked at, to 0.73 eV, ε₁ is negative for one polarisation and positive for another, and that is the widest of several such stretches. But to count as hyperbolic it has to be larger in size than ε₂ in both, and no such range is 0.05 eV wide. Within that stretch it comes nearest at 0.30 eV, where ε is −14 + 45i across c and 19 + 13i along c."]}, "run_times": {"this_property": ["r²SCAN single point with independent-particle optics (6 atoms, 864 k-points, 61 empty bands, spin-polarised): 60 min on 4 vCPUs (AMD EPYC)."]}}